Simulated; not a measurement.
{"property": "how strain changes a hop's barrier", "host": "zinc-blende BN", "formula": "BN", "defect": "S on a site of N paired with a vacancy of N", "symbol": "S_N–v_N", "method": "Plane-wave PAW DFT, in a supercell of 256 sites with one k-point away from Γ, Gaussian smearing of 0.01 eV and no symmetry, at 0 K and without vibrations, dispersion or spin–orbit coupling. The starts are the lowest form and the highest saddle of the lowest path for long-range travel that a search with elastic bands had found in r²SCAN, without strain and with an older build. That path keeps the vacancy within 3.7 Å of the guest. r²SCAN relaxed the atoms to 0.005 eV/Å without strain, and to 0.01 at each strain of the series. The saddle, to twice those forces, came from a minimum-mode search that tested its curvature and order once but not its ends, and was mostly followed by relaxations across that mode and our own Newton steps along it. HSE06 and PBEsol each moved the atoms again, without strain. Each method has its own lattice and elastic constants, and its cutoff's middle is 570 eV in r²SCAN, 510 eV in HSE06 and 510 eV in PBEsol. Each relaxed cell was searched for lower electronic states. A strained one starts from the unstrained structure and magnetic order, so another form may come lower under strain. Dipoles come from the stress less the perfect supercell's, averaged over the defect's own symmetry. Charged formation energies have Kumagai and Oba's correction, with r²SCAN's static permittivity and its slope in the strain. Their dipoles take the band edge's own slope, in place of the program's estimated offset. A barrier is a plain difference of energies.", "known_error": "This kind missed its check against measurements. The main methods missed five measured migration volumes, all small, by 93% of their mean size on average. Only one was in a host with a gap, germanium, where r²SCAN has the right sign but over twice the size. No saddle's anisotropy was checked. A migration volume can depend on the supercell's size, mostly in oxides and Ge. In r²SCAN a larger supercell changed 13 of 77 migration volumes by over 10% and 0.5 Å³, with a median of 19% among those. Ten of them were among the 32 in oxides, and two among the five in Ge.", "definitions": "Strain and stress are positive in tension. The conventional cell's a lies along x and its b in the plane of x and y, and tensors are listed as xx, yy, zz, yz, xz and xy. The elastic dipole is minus the formation energy's slope in the strain, with the atoms' chemical potentials fixed. The relaxation volume is that energy's slope in the pressure, where 1 Å³ is 6.24 meV/GPa. It's the crystal's change of volume at a fixed number of sites. An atom's listed neighbours are only its nearest, and may leave out bonds that are over about a tenth longer. So these volumes and the series leave out the new site that a vacancy's atom may take elsewhere, which its formation volume and enthalpy would include. A charged defect's values depend on where its electrons go, and have the Fermi level tied to the valence band's top unless they name the conduction band. Where a strain splits either edge, dipoles and slopes take its mean. The barrier is the saddle's energy over the lowest form's, which needn't lie beside it, and leaves out the defect's formation. The migration dipole is the saddle's less the mean over the lowest form's orientations, and a positive migration volume means that pressure raises the barrier. Under biaxial strain the crystal is a film on the named plane with a free face, and under uniaxial stress a bar along the named direction with free sides, both by linear elasticity. Slopes are for the printed orientation under each equivalent plane or direction. The series takes at each sign the one that lowers the energy most, as if the defect could turn, and does so for the form and the saddle separately, so it gives the easiest copy of this hop, which needn't be enough for long-range travel. The barrier's slopes hold only while a strain splits the lowest form's orientations by less than kT.", "notes": ["At the charge +2: In the search this pair lay above its separated parts at every Fermi level, so it isn't bound, and would last only while they can't move.", "This charge needn't be the stable one at a given Fermi level.", "The series changes the barrier by more than the margin at which the search met another form. No such rival was strained, so at the larger strains this needn't be the barrier to travel."], "host_crystal": {"space_group": "F-43m", "a_b_c_Å": {"r²SCAN": [3.61, 3.61, 3.61], "HSE06": [3.596, 3.596, 3.596], "PBEsol": [3.606, 3.606, 3.606]}, "volume_per_atom_Å3": {"r²SCAN": 5.88, "HSE06": 5.81, "PBEsol": 5.86}, "bulk_modulus_GPa": {"r²SCAN": 390, "HSE06": 404, "PBEsol": 386}, "elastic_constants_in_r²SCAN_GPa": {"C11": 823, "C12": 174, "C44": 467}, "band_gap_eV": {"r²SCAN": 5.0, "HSE06": 5.8, "PBEsol": 4.29}, "gap_under_pressure_meV_per_GPa": {"r²SCAN": 3.3, "HSE06": 3.3, "PBEsol": 2.7}}, "lowest_form": {"charge": 2, "net_spin_μB": 0, "structure_in_r²SCAN": {"point_group_within_0.04_Å": "m", "in_words": "One S has 4 B at 1.79 to 1.82 Å, and lies on a site of N, which in the perfect crystal has 4 neighbours at a mean 1.56 Å. A site of N, which in the perfect crystal has 4 neighbours at a mean 1.56 Å, is empty, with 1 B at 1.45 Å and 3 B at 1.64 to 1.77 Å from its middle. The host's other largest moves are B by 0.30 Å.", "nearest_atoms_Å": ["S -0.87 -0.87 0.00", "B 0.16 0.16 1.04", "B 1.80 1.80 0.99", "B 1.90 -0.15 -1.02", "B -0.15 1.90 -1.02", "B 0.10 -1.96 -1.03", "B -1.96 0.10 -1.03", "B -1.94 -1.94 1.02"]}, "Bader_charges_and_volumes_in_r²SCAN": "S -1.49 e and 14.1 Å³; the perfect host's B +2.26 e and 1.5 Å³; the perfect host's N -2.26 e and 10.3 Å³", "elastic_dipole_eV": {"r²SCAN": [19.5, 19.5, 24.7, 1.8, 1.8, -7.6], "HSE06": [19.4, 19.4, 24.6, 1.9, 1.9, -7.7], "PBEsol": [18.6, 18.6, 23.3, 1.8, 1.8, -6.7]}, "relaxation_volume_Å3": {"r²SCAN": 8.7, "HSE06": 8.4, "PBEsol": 8.4}, "relaxation_volume_with_the_Fermi_level_at_the_conduction_band_Å3": {"r²SCAN": 9.8, "HSE06": 9.4, "PBEsol": 9.2}}, "saddle": {"charge": 2, "net_spin_μB": 0, "structure_in_r²SCAN": {"point_group_within_0.04_Å": "1", "in_words": "One S has 4 B at 1.79 to 1.83 Å, and lies on a site of N, which in the perfect crystal has 4 neighbours at a mean 1.56 Å. One B has 3 N at 1.46 to 1.57 Å, and lies 0.51 Å from a site of B, which in the perfect crystal has 4 neighbours at a mean 1.56 Å. One N lies between the sites, with 1 B at 1.46 Å and 1 B at 1.69 Å. A site of N, which in the perfect crystal has 4 neighbours at a mean 1.56 Å, is empty, with 1 B at 1.34 Å and 3 B at 1.56 to 1.71 Å from its middle. A site of N, which in the perfect crystal has 4 neighbours at a mean 1.56 Å, is empty, with 1 B at 1.51 Å, 1 B at 1.75 Å, 1 B at 1.91 Å and 1 B at 2.06 Å from its middle. The host's other largest moves are B by 0.37 Å and B by 0.35 Å.", "nearest_atoms_Å": ["B 0.80 0.10 0.92", "N 0.46 -0.26 -0.45", "S -2.16 0.62 -0.15", "B -1.03 -0.26 -1.25", "B 2.17 1.48 0.90", "N 1.40 -1.10 1.71", "N -0.38 0.73 1.75", "B 2.17 -0.39 -1.17", "B 0.34 1.56 -1.20", "B 0.60 -2.07 -1.21", "B -1.20 1.69 0.90", "B -3.26 -0.37 0.86", "B -3.25 1.68 -1.19", "B -1.53 -2.24 0.96"]}, "Bader_charges_and_volumes_in_r²SCAN": "S -1.45 e and 14.2 Å³; B +1.73 e and 2.9 Å³; N -1.96 e and 11.2 Å³", "elastic_dipole_eV": {"r²SCAN": [13.7, 19.8, 56.1, 6.5, 2.7, -5.4], "HSE06": [13.1, 19.2, 56.0, 6.6, 2.7, -5.3], "PBEsol": [12.3, 18.9, 52.4, 6.4, 2.9, -4.3]}, "relaxation_volume_Å3": {"r²SCAN": 12.3, "HSE06": 11.7, "PBEsol": 11.6}, "relaxation_volume_with_the_Fermi_level_at_the_conduction_band_Å3": {"r²SCAN": 13.3, "HSE06": 12.7, "PBEsol": 12.4}}, "hop": {"largest_moves_between_its_ends": "N by (1.8, 1.8, 0.0) Å", "barrier_eV": {"r²SCAN": 7.29, "HSE06": 7.35, "PBEsol": 6.97}, "migration_dipole_eV": {"r²SCAN": [-7.5, -1.4, 34.9, 6.5, 2.7, -5.4], "HSE06": [-8.0, -1.9, 34.9, 6.6, 2.7, -5.3], "PBEsol": [-7.8, -1.2, 32.3, 6.4, 2.9, -4.3]}, "migration_volume_Å3": {"r²SCAN": 3.5, "HSE06": 3.3, "PBEsol": 3.2}, "slopes_of_the_barrier": {"meV_per_%_of_biaxial_strain": {"(0 0 1)": {"r²SCAN": 237, "HSE06": 253, "PBEsol": 239}, "(0 1 0)": {"r²SCAN": -280, "HSE06": -278, "PBEsol": -250}, "(1 0 0)": {"r²SCAN": -366, "HSE06": -365, "PBEsol": -347}}, "meV_per_%_of_strain_under_uniaxial_stress": {"[1 1 0]": {"r²SCAN": 173, "HSE06": 180, "PBEsol": 163}, "[1 -1 0]": {"r²SCAN": 65, "HSE06": 75, "PBEsol": 78}, "[1 0 -1]": {"r²SCAN": -114, "HSE06": -113, "PBEsol": -98}, "[0 1 1]": {"r²SCAN": -249, "HSE06": -250, "PBEsol": -238}, "[0 1 -1]": {"r²SCAN": -119, "HSE06": -119, "PBEsol": -112}, "[1 0 1]": {"r²SCAN": -167, "HSE06": -167, "PBEsol": -156}}}, "classical_rates_with_an_assumed_prefactor_of_1e13_per_s": {"at_400_°C": {"log10_of_hops_per_s": {"r²SCAN": -41.6, "HSE06": -42.0, "PBEsol": -39.2}, "factor_at_1_GPa_of_pressure": {"r²SCAN": 0.68, "HSE06": 0.7, "PBEsol": 0.71}, "range_of_the_methods_in_decades": 2.9}}}, "agreement_of_the_methods": "Each of the defect's volumes and slopes has 3 methods. Of the 14 that aren't close to zero, they agree on every sign, and their range is a median 6% of the largest size.", "series_in_r²SCAN": {"hydrostatic_pressure": {"volume_change_%": [-1.5, 0.0, 1.5], "pressure_GPa": [6.04, 0.0, -5.69], "lowest_form": {"mean_distance_from_S_to_its_4_nearest_B_Å": [1.788, 1.796, 1.805], "mean_distance_from_an_empty_site_of_N_to_its_neighbours_Å": [1.64, 1.657, 1.674]}, "saddle": {"mean_distance_from_S_to_its_4_nearest_B_Å": [1.796, 1.805, 1.814], "mean_distance_from_an_empty_site_of_N_to_its_neighbours_less_any_that_has_left_its_site_Å": [1.677, 1.69, 1.702]}, "barrier_eV": [7.417, 7.288, 7.158]}, "biaxial_strain_on_(0 0 1)_unless_another_is_named": {"strain_%": [-2.0, -1.0, 0.0, 1.0, 2.0], "stress_GPa": [-19.91, -9.59, 0.0, 8.9, 17.17], "volume_change_per_unit_strain": 1.58, "lowest_form": {"plane": ["(0 0 1)", "(0 0 1)", null, "(0 1 0)", "(0 1 0)"], "mean_distance_from_S_to_its_4_nearest_B_Å": [1.783, 1.79, 1.796, 1.806, 1.817], "mean_distance_from_an_empty_site_of_N_to_its_neighbours_Å": [1.626, 1.641, 1.657, 1.676, 1.695]}, "saddle": {"plane": ["(0 0 1)", "(0 0 1)", null, "(1 0 0)", "(1 0 0)"], "mean_distance_from_S_to_its_4_nearest_B_Å": [1.788, 1.796, 1.805, 1.816, 1.826], "mean_distance_from_an_empty_site_of_N_to_its_neighbours_less_any_that_has_left_its_site_Å": [1.665, 1.677, 1.69, 1.705, 1.72]}, "barrier_eV": [6.871, 7.089, 7.288, 6.924, 6.534]}, "uniaxial_stress_along_[1 1 0]_unless_another_is_named": {"strain_%": [-1.0, 0.0, 1.0], "stress_GPa": [-9.6, 0.0, 8.99], "volume_change_per_unit_strain": 0.79, "lowest_form": {"direction": ["[1 1 0]", null, "[1 -1 0]"], "mean_distance_from_S_to_its_4_nearest_B_Å": [1.796, 1.796, 1.803], "mean_distance_from_an_empty_site_of_N_to_its_neighbours_Å": [1.651, 1.657, 1.667]}, "saddle": {"direction": ["[1 1 0]", null, "[0 1 1]"], "mean_distance_from_S_to_its_4_nearest_B_Å": [1.8, 1.805, 1.81], "mean_distance_from_an_empty_site_of_N_to_its_neighbours_less_any_that_has_left_its_site_Å": [1.684, 1.69, 1.696]}, "barrier_eV": [7.217, 7.288, 7.09]}}, "run_times": ["r²SCAN relaxation and search for lower states of the perfect supercell, in the DFT code (256 atoms): 100 s on 8 vCPUs (AMD EPYC).", "r²SCAN relaxation and search for lower states, in the DFT code (255 atoms): 231 s on 8 vCPUs (AMD EPYC 9755).", "r²SCAN relaxations and searches for lower states under strain of the perfect supercell, in the DFT code, 7 runs (256 atoms): 153 to 431 s each on 8 vCPUs (AMD EPYC).", "r²SCAN relaxations and searches for lower states under strain, in the DFT code (255 atoms): 1,087 s on 8 vCPUs (AMD EPYC 9755).", "r²SCAN saddle search and search for lower states, in the DFT code (255 atoms): 786 s on 8 vCPUs (AMD EPYC 9755).", "r²SCAN saddle searches and searches for lower states under strain, in the DFT code (255 atoms): 1,489 s on 8 vCPUs (AMD EPYC 9755).", "HSE06 relaxation and search for lower states of the perfect supercell, in the DFT code (256 atoms): 29 s on one H200.", "HSE06 relaxation and search for lower states, in the DFT code (255 atoms): 47 s on one H100.", "HSE06 saddle search and search for lower states, in the DFT code (255 atoms): 41 s on one H100.", "PBEsol relaxation and search for lower states of the perfect supercell, in the DFT code (256 atoms): 63 s on 8 vCPUs (AMD EPYC).", "PBEsol relaxation and search for lower states, in the DFT code (255 atoms): 134 s on 8 vCPUs (AMD EPYC 9755).", "PBEsol saddle search and search for lower states, in the DFT code (255 atoms): 129 s on 8 vCPUs (AMD EPYC 9755)."]}